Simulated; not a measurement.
{"material": "amorphous Ca₀.₈Hf₀.₂O₁.₂ on SiGe₃", "family": "amorphous insulators on silicon, germanium and other cubic channels", "design": {"channel": "SiGe3", "host": "Ca", "guest": "Hf", "share": 0.2, "nitrogen": 0}, "what": "one periodic stack of amorphous Ca₀.₈Hf₀.₂O₁.₂ and SiGe₃(001), with two interfaces", "formula": "Ca48Hf12Ge64O88Si24", "method": "A stack is periodic, with two abrupt interfaces on SiGe₃(001), and has no native oxide, interlayer, hydrogen or fixed charge. The insulator has just enough extra anions to take the electrons of the faces' cut bonds. The channel is an unstrained, ordered cell of eight atoms, and not a random alloy. The insulator was melted and quenched between the faces by the learned potential PET-MAD, with every mass set to 25 u, under restraints that keep the channel whole, its back bonds free of anions, the anions apart and the film unpolarised. Then r²SCAN relaxed it for up to about eight steps at one k-point, with the channel's inner planes held, and lined up the two sides by the potentials at their atoms. The insulator's edges are medians over 6 cells of the glass alone, which PET-MAD quenched and r²SCAN relaxed. They are from PBE0 with 1/ε∞ of exact exchange, in one snapshot of PET-MAD's zero-point and 300 K vibrations. The channel's edges are HSE06's at r²SCAN's lattice, with the valence edge raised as spin–orbit coupling raises r²SCAN's. The code is our DFT code, but for the channel's lattice and spin–orbit shift and the glass's ε∞, which are VASP's.", "check_against_measurements": {"summary": "This method failed its check, against internal photoemission from one group on 12 channels and photoemission from seven groups on silicon. Between channels, a change in the insulator's conduction edge over the channel's valence edge was 0.68 eV off (root mean square), where 0.5 was allowed and predicting no change gives 0.70. A change of insulator was 0.69 eV off for electrons, against 0.64, and 0.87 for holes, against 0.92. Without silica, both were about twice as far off as predicting no change. Against internal photoemission, the conduction edges of insulators other than silica lay 0.5 eV too low on silicon, on average, and 0.5 eV too high on germanium. Barriers for holes were 0.7 eV too high on average, and Al₂O₃'s and HfO₂'s on silicon 0.9 to 2.3 eV too high. Nine of the alloy channels weren't compared, SiGe among them. The channel's gap, which the barrier for electrons subtracts, is unchecked, as are the density, the permittivity and the bonds.", "properties": {}}, "caveats": ["The potential feels no long-range field, and it sets where the ions near the interface end up, and so the interface's dipole. Melting eight pairs again in r²SCAN moved their mean barriers by up to 0.7 eV, and the standard errors leave that out.", "A stack has a gap if r²SCAN gives it over 0.3 eV at its one k-point. The others are averaged in, and the mean is unsound if they are the majority.", "By our own rule, a cell is partly crystallised if its cations' strongest Bragg peak is over half a perfect crystal's. Glassy ones have 0.15 to 0.4 of it, and some lie between.", "The hybrid's gaps of these glasses can miss those of real films by about 2 eV either way. Silica's is 9.9 eV against a measured 8.9 (Afanas'ev and Stesmans, 2000)."], "this_stack": {"electron_barrier_ev": 1.662, "hole_barrier_ev": 2.746, "r2scan_gap_at_one_k_point_ev": 1.131}, "mean_of_all_stacks": {"electron_barrier_ev": 2.04, "hole_barrier_ev": 2.367, "percent_with_a_gap": 100.0}, "partly_crystallised": false, "strongest_bragg_peak_of_the_cations": 0.311, "mean_atom_of_the_channel_faces": {"bonds_to_insulator_anions": 2.125, "bonds_to_insulator_cations": 0.0, "bonds_along_the_face": 0.0, "share_with_under_four_bonds": 0.0}, "largest_force_left_ev_angstrom": 0.621, "quench_ps": 13.8, "structure_from_learned_potential": {"lattice_angstrom": [[11.229, 0.0, 0.0], [0.0, 11.229, 0.0], [0.0, 0.0, 35.152]], "sites_fractional": [["Ge", 0.029, 0.0097, 0.401], ["Ge", 0.2263, 0.2331, 0.4031], ["Ge", 0.9742, 0.4964, 0.4067], ["Ge", 0.2757, 0.7617, 0.3991], ["Ge", 0.4766, 0.9822, 0.395], ["Ge", 0.7746, 0.2733, 0.3986], ["Ge", 0.5355, 0.5189, 0.3986], ["Ge", 0.7384, 0.7562, 0.3894], ["Ge", 0.3613, 0.1262, 0.3585], ["Ge", 0.3794, 0.6171, 0.3599], ["Ge", 0.8806, 0.1209, 0.3614], ["Ge", 0.8781, 0.625, 0.3583], ["Si", 0.1227, 0.3843, 0.3654], ["Si", 0.1386, 0.8768, 0.3591], ["Si", 0.6358, 0.3784, 0.3573], ["Si", 0.6193, 0.8863, 0.3531], ["Si", 0.2486, 0.9998, 0.3182], ["Si", 0.247, 0.4971, 0.3223], ["Si", 0.7529, 0.0057, 0.3194], ["Si", 0.7533, 0.5017, 0.3186], ["Ge", 0.0043, 0.255, 0.3223], ["Ge", 0.0066, 0.7541, 0.3208], ["Ge", 0.5008, 0.2514, 0.3211], ["Ge", 0.4981, 0.7486, 0.3186], ["Ge", 0.1264, 0.1236, 0.2795], ["Ge", 0.3736, 0.3764, 0.2795], ["Ge", 0.1264, 0.6236, 0.2795], ["Ge", 0.3736, 0.8764, 0.2795], ["Ge", 0.6264, 0.1236, 0.2795], ["Ge", 0.8736, 0.3764, 0.2795], ["Ge", 0.6264, 0.6236, 0.2795], ["Ge", 0.8736, 0.8764, 0.2795], ["Ge", 0.0014, 0.9986, 0.2387], ["Ge", 0.2486, 0.2514, 0.2387], ["Ge", 0.0014, 0.4986, 0.2387], ["Ge", 0.2486, 0.7514, 0.2387], ["Ge", 0.5014, 0.9986, 0.2387], ["Ge", 0.7486, 0.2514, 0.2387], ["Ge", 0.5014, 0.4986, 0.2387], ["Ge", 0.7486, 0.7514, 0.2387], ["Ge", 0.3736, 0.1236, 0.1988], ["Ge", 0.3736, 0.6236, 0.1988], ["Ge", 0.8736, 0.1236, 0.1988], ["Ge", 0.8736, 0.6236, 0.1988], ["Si", 0.1264, 0.3764, 0.1988], ["Si", 0.1264, 0.8764, 0.1988], ["Si", 0.6264, 0.3764, 0.1988], ["Si", 0.6264, 0.8764, 0.1988], ["Si", 0.2486, 0.9986, 0.1597], ["Si", 0.2486, 0.4986, 0.1597], ["Si", 0.7486, 0.9986, 0.1597], ["Si", 0.7486, 0.4986, 0.1597], ["Ge", 0.0014, 0.2514, 0.1597], ["Ge", 0.0014, 0.7514, 0.1597], ["Ge", 0.5014, 0.2514, 0.1597], ["Ge", 0.5014, 0.7514, 0.1597], ["Ge", 0.1264, 0.1236, 0.1198], ["Ge", 0.3736, 0.3764, 0.1198], ["Ge", 0.1264, 0.6236, 0.1198], ["Ge", 0.3736, 0.8764, 0.1198], ["Ge", 0.6264, 0.1236, 0.1198], ["Ge", 0.8736, 0.3764, 0.1198], ["Ge", 0.6264, 0.6236, 0.1198], ["Ge", 0.8736, 0.8764, 0.1198], ["Ge", 0.001, 0.0002, 0.0779], ["Ge", 0.2522, 0.2495, 0.0774], ["Ge", 0.0059, 0.4966, 0.0764], ["Ge", 0.2529, 0.7511, 0.0776], ["Ge", 0.503, 0.9962, 0.076], ["Ge", 0.7573, 0.2454, 0.0782], ["Ge", 0.4993, 0.501, 0.0795], ["Ge", 0.7518, 0.7495, 0.0787], ["Ge", 0.3701, 0.1181, 0.035], ["Ge", 0.3649, 0.6107, 0.0372], ["Ge", 0.8816, 0.1229, 0.0347], ["Ge", 0.8737, 0.6221, 0.0373], ["Si", 0.1386, 0.3777, 0.0352], ["Si", 0.1274, 0.8793, 0.0377], ["Si", 0.6328, 0.3768, 0.043], ["Si", 0.6375, 0.8735, 0.0367], ["Si", 0.2227, 0.0171, 0.9946], ["Si", 0.2763, 0.4292, 0.985], ["Si", 0.7809, 0.9726, 0.9971], ["Si", 0.7246, 0.5161, 0.0022], ["Ge", 0.0309, 0.2356, 0.9938], ["Ge", 0.9874, 0.7633, 0.9973], ["Ge", 0.5049, 0.2607, 0.0024], ["Ge", 0.5229, 0.726, 0.0007], ["Ca", 0.8268, 0.2164, 0.6775], ["O", 0.9581, 0.9247, 0.7693], ["O", 0.6348, 0.6164, 0.983], ["Ca", 0.7681, 0.773, 0.8476], ["Ca", 0.081, 0.4155, 0.7559], ["Ca", 0.0695, 0.3957, 0.6559], ["O", 0.5777, 0.5409, 0.8985], ["Ca", 0.4345, 0.9264, 0.7516], ["Ca", 0.2926, 0.7706, 0.817], ["O", 0.5884, 0.0707, 0.8019], ["Hf", 0.3135, 0.8844, 0.6627], ["Ca", 0.9525, 0.8178, 0.6553], ["O", 0.9879, 0.2396, 0.6183], ["O", 0.7966, 0.6524, 0.515], ["Ca", 0.7675, 0.2419, 0.9389], ["O", 0.3058, 0.2608, 0.4444], ["Ca", 0.581, 0.7721, 0.6822], ["O", 0.2452, 0.0068, 0.7922], ["Ca", 0.47, 0.7129, 0.8955], ["O", 0.4657, 0.7783, 0.9563], ["Ca", 0.6059, 0.6589, 0.7636], ["O", 0.5044, 0.2001, 0.5033], ["Ca", 0.1327, 0.9862, 0.7381], ["Ca", 0.1019, 0.7868, 0.4813], ["O", 0.9911, 0.9477, 0.4452], ["Ca", 0.43, 0.9201, 0.4864], ["Ca", 0.6558, 0.6827, 0.4702], ["O", 0.2629, 0.6761, 0.8752], ["O", 0.9886, 0.9068, 0.5267], ["O", 0.4766, 0.9208, 0.6447], ["O", 0.0415, 0.9224, 0.8874], ["Ca", 0.2006, 0.6625, 0.7055], ["Hf", 0.5805, 0.447, 0.6898], ["O", 0.2811, 0.5444, 0.9561], ["O", 0.7785, 0.9714, 0.8344], ["Ca", 0.5918, 0.2444, 0.7633], ["O", 0.3954, 0.0266, 0.5437], ["O", 0.6174, 0.8594, 0.4933], ["Ca", 0.7516, 0.5955, 0.6333], ["Ca", 0.4493, 0.4079, 0.9284], ["O", 0.087, 0.485, 0.8768], ["Hf", 0.9432, 0.5616, 0.507], ["O", 0.1188, 0.1062, 0.9785], ["Hf", 0.2566, 0.4955, 0.8521], ["O", 0.7479, 0.153, 0.7351], ["O", 0.469, 0.2974, 0.6838], ["Ca", 0.5094, 0.2637, 0.4459], ["O", 0.7256, 0.0347, 0.9591], ["O", 0.6747, 0.0001, 0.5631], ["Ca", 0.0755, 0.474, 0.94], ["O", 0.5221, 0.046, 0.4379], ["O", 0.2402, 0.0103, 0.6246], ["O", 0.4695, 0.231, 0.5944], ["O", 0.6324, 0.6449, 0.4062], ["Ca", 0.8754, 0.5449, 0.7074], ["O", 0.2283, 0.4586, 0.7153], ["Ca", 0.7452, 0.9739, 0.7633], ["Ca", 0.8917, 0.5369, 0.8291], ["O", 0.2229, 0.3309, 0.9561], ["Ca", 0.2069, 0.0314, 0.8991], ["O", 0.2061, 0.9629, 0.4938], ["Ca", 0.5332, 0.0134, 0.9315], ["Ca", 0.2969, 0.155, 0.5012], ["O", 0.3873, 0.2426, 0.7853], ["Hf", 0.545, 0.9557, 0.8447], ["O", 0.1348, 0.2016, 0.7558], ["O", 0.9875, 0.5693, 0.4512], ["O", 0.8189, 0.4176, 0.883], ["O", 0.8556, 0.0995, 0.5001], ["Ca", 0.7806, 0.2828, 0.4999], ["O", 0.417, 0.3968, 0.9938], ["O", 0.5507, 0.237, 0.9539], ["O", 0.3757, 0.7745, 0.7045], ["O", 0.9576, 0.3545, 0.7102], ["O", 0.1736, 0.7491, 0.7659], ["O", 0.9049, 0.1977, 0.815], ["Ca", 0.6627, 0.9572, 0.624], ["O", 0.9304, 0.3994, 0.5257], ["Hf", 0.7476, 0.1539, 0.842], ["O", 0.378, 0.5728, 0.8149], ["O", 0.5265, 0.5073, 0.6394], ["O", 0.6743, 0.6047, 0.7017], ["O", 0.9645, 0.7329, 0.8273], ["Ca", 0.0515, 0.7219, 0.8867], ["O", 0.9874, 0.7281, 0.712], ["O", 0.6159, 0.8483, 0.7389], ["O", 0.6124, 0.8501, 0.8855], ["O", 0.7727, 0.8182, 0.433], ["Ca", 0.1021, 0.6312, 0.5998], ["O", 0.9504, 0.5821, 0.6412], ["O", 0.1489, 0.1614, 0.8534], ["O", 0.8812, 0.8778, 0.9784], ["O", 0.0681, 0.6455, 0.5335], ["Ca", 0.3565, 0.3916, 0.6256], ["O", 0.6417, 0.296, 0.8258], ["Hf", 0.2276, 0.1808, 0.8023], ["O", 0.06, 0.6962, 0.9573], ["O", 0.751, 0.7888, 0.6413], ["Ca", 0.996, 0.282, 0.8723], ["O", 0.8528, 0.1491, 0.8895], ["Ca", 0.3577, 0.4464, 0.7666], ["Ca", 0.0727, 0.3268, 0.5653], ["Ca", 0.2851, 0.2464, 0.7104], ["Ca", 0.993, 0.9989, 0.8296], ["Hf", 0.0864, 0.1037, 0.6411], ["Ca", 0.4031, 0.1261, 0.6432], ["Ca", 0.4696, 0.2134, 0.8482], ["O", 0.2209, 0.2409, 0.6518], ["Hf", 0.7485, 0.5404, 0.9134], ["Ca", 0.8575, 0.9597, 0.9116], ["O", 0.6976, 0.2475, 0.5557], ["O", 0.3874, 0.8664, 0.4167], ["Ca", 0.1934, 0.9748, 0.5623], ["Hf", 0.0011, 0.7436, 0.7693], ["O", 0.198, 0.3936, 0.8086], ["O", 0.183, 0.7646, 0.6477], ["O", 0.6131, 0.1098, 0.8803], ["O", 0.4003, 0.0108, 0.8731], ["Ca", 0.9336, 0.1895, 0.7506], ["O", 0.1804, 0.4546, 0.6029], ["O", 0.7095, 0.2153, 0.4399], ["Ca", 0.717, 0.0029, 0.4563], ["O", 0.5487, 0.4524, 0.7492], ["Hf", 0.0235, 0.0427, 0.496], ["O", 0.774, 0.4502, 0.9635], ["O", 0.0146, 0.073, 0.691], ["O", 0.3823, 0.3857, 0.8705], ["O", 0.8717, 0.3809, 0.4211], ["O", 0.7314, 0.3941, 0.6671], ["O", 0.28, 0.9533, 0.9576], ["O", 0.1146, 0.155, 0.533], ["Hf", 0.5467, 0.1309, 0.5522], ["O", 0.7057, 0.6122, 0.8173], ["O", 0.2204, 0.7053, 0.4403], ["O", 0.1132, 0.1326, 0.421], ["O", 0.478, 0.8311, 0.8107], ["Ca", 0.263, 0.7414, 0.9649], ["Ca", 0.8454, 0.1182, 0.5798], ["Ca", 0.7805, 0.8572, 0.5322], ["O", 0.9521, 0.5637, 0.7691], ["Ca", 0.6445, 0.3111, 0.6128], ["O", 0.8445, 0.6764, 0.8988], ["O", 0.7235, 0.1396, 0.6314], ["O", 0.3044, 0.0182, 0.7021], ["Ca", 0.5683, 0.4805, 0.8342], ["O", 0.5325, 0.4691, 0.4452], ["O", 0.9935, 0.9845, 0.6112], ["O", 0.971, 0.2927, 0.9509]]}, "structure_after_r2scan": {"lattice_angstrom": [[11.229, 0.0, 0.0], [0.0, 11.229, 0.0], [0.0, 0.0, 35.152]], "sites_fractional": [["Ge", 0.0236, 0.0236, 0.4014], ["Ge", 0.2354, 0.2343, 0.4004], ["Ge", 0.9747, 0.4937, 0.4061], ["Ge", 0.2742, 0.7629, 0.4012], ["Ge", 0.4815, 0.9876, 0.3935], ["Ge", 0.7752, 0.2705, 0.4], ["Ge", 0.5318, 0.5153, 0.3976], ["Ge", 0.7379, 0.7513, 0.3914], ["Ge", 0.3658, 0.1268, 0.3562], ["Ge", 0.3747, 0.6179, 0.3608], ["Ge", 0.8813, 0.1272, 0.36], ["Ge", 0.8767, 0.6239, 0.3588], ["Si", 0.1244, 0.3846, 0.3652], ["Si", 0.1311, 0.8768, 0.3627], ["Si", 0.6364, 0.3761, 0.3581], ["Si", 0.6259, 0.886, 0.3543], ["Si", 0.2456, 0.9963, 0.3191], ["Si", 0.2472, 0.4983, 0.3215], ["Si", 0.7544, 0.0063, 0.3189], ["Si", 0.7527, 0.5004, 0.3187], ["Ge", 0.0063, 0.258, 0.3212], ["Ge", 0.0057, 0.7541, 0.321], ["Ge", 0.5036, 0.2531, 0.3198], ["Ge", 0.4988, 0.7494, 0.3196], ["Ge", 0.1264, 0.1236, 0.2795], ["Ge", 0.3736, 0.3764, 0.2795], ["Ge", 0.1264, 0.6236, 0.2795], ["Ge", 0.3736, 0.8764, 0.2795], ["Ge", 0.6264, 0.1236, 0.2795], ["Ge", 0.8736, 0.3764, 0.2795], ["Ge", 0.6264, 0.6236, 0.2795], ["Ge", 0.8736, 0.8764, 0.2795], ["Ge", 0.0014, 0.9986, 0.2387], ["Ge", 0.2486, 0.2514, 0.2387], ["Ge", 0.0014, 0.4986, 0.2387], ["Ge", 0.2486, 0.7514, 0.2387], ["Ge", 0.5014, 0.9986, 0.2387], ["Ge", 0.7486, 0.2514, 0.2387], ["Ge", 0.5014, 0.4986, 0.2387], ["Ge", 0.7486, 0.7514, 0.2387], ["Ge", 0.3736, 0.1236, 0.1988], ["Ge", 0.3736, 0.6236, 0.1988], ["Ge", 0.8736, 0.1236, 0.1988], ["Ge", 0.8736, 0.6236, 0.1988], ["Si", 0.1264, 0.3764, 0.1988], ["Si", 0.1264, 0.8764, 0.1988], ["Si", 0.6264, 0.3764, 0.1988], ["Si", 0.6264, 0.8764, 0.1988], ["Si", 0.2486, 0.9986, 0.1597], ["Si", 0.2486, 0.4986, 0.1597], ["Si", 0.7486, 0.9986, 0.1597], ["Si", 0.7486, 0.4986, 0.1597], ["Ge", 0.0014, 0.2514, 0.1597], ["Ge", 0.0014, 0.7514, 0.1597], ["Ge", 0.5014, 0.2514, 0.1597], ["Ge", 0.5014, 0.7514, 0.1597], ["Ge", 0.1264, 0.1236, 0.1198], ["Ge", 0.3736, 0.3764, 0.1198], ["Ge", 0.1264, 0.6236, 0.1198], ["Ge", 0.3736, 0.8764, 0.1198], ["Ge", 0.6264, 0.1236, 0.1198], ["Ge", 0.8736, 0.3764, 0.1198], ["Ge", 0.6264, 0.6236, 0.1198], ["Ge", 0.8736, 0.8764, 0.1198], ["Ge", 0.0005, 0.0001, 0.0778], ["Ge", 0.2519, 0.2474, 0.0783], ["Ge", 0.9997, 0.4998, 0.0795], ["Ge", 0.2543, 0.749, 0.0782], ["Ge", 0.5015, 0.9947, 0.0763], ["Ge", 0.7597, 0.2417, 0.0782], ["Ge", 0.4991, 0.5012, 0.0796], ["Ge", 0.7479, 0.7503, 0.0801], ["Ge", 0.3691, 0.1148, 0.0342], ["Ge", 0.3559, 0.6022, 0.0375], ["Ge", 0.8834, 0.1209, 0.0331], ["Ge", 0.8704, 0.6242, 0.0398], ["Si", 0.1208, 0.3726, 0.0412], ["Si", 0.1288, 0.8756, 0.0391], ["Si", 0.633, 0.3739, 0.0438], ["Si", 0.6274, 0.8637, 0.037], ["Si", 0.227, 0.0036, 0.9946], ["Si", 0.251, 0.4206, 0.9922], ["Si", 0.7718, 0.9659, 0.0008], ["Si", 0.7309, 0.5111, 0.0039], ["Ge", 0.0529, 0.2318, 0.9896], ["Ge", 0.9846, 0.7647, 0.0005], ["Ge", 0.4991, 0.2665, 0.0025], ["Ge", 0.5141, 0.7095, 0.0003], ["Ca", 0.8001, 0.1807, 0.6834], ["O", 0.9194, 0.9061, 0.7703], ["O", 0.6308, 0.5972, 0.9818], ["Ca", 0.7285, 0.7798, 0.8516], ["Ca", 0.0601, 0.3921, 0.7658], ["Ca", 0.0313, 0.359, 0.6577], ["O", 0.5686, 0.5478, 0.8991], ["Ca", 0.3816, 0.8587, 0.751], ["Ca", 0.2135, 0.7839, 0.824], ["O", 0.5958, 0.0261, 0.8066], ["Hf", 0.2759, 0.8441, 0.6625], ["Ca", 0.9155, 0.7718, 0.655], ["O", 0.9613, 0.2049, 0.6198], ["O", 0.7785, 0.6228, 0.5143], ["Ca", 0.7584, 0.2382, 0.9513], ["O", 0.3127, 0.2612, 0.4425], ["Ca", 0.5406, 0.721, 0.681], ["O", 0.1912, 0.971, 0.8], ["Ca", 0.4411, 0.6864, 0.8734], ["O", 0.4618, 0.751, 0.9545], ["Ca", 0.5932, 0.6246, 0.7644], ["O", 0.5418, 0.2023, 0.5052], ["Ca", 0.1014, 0.974, 0.7412], ["Ca", 0.0949, 0.7462, 0.4856], ["O", 0.9511, 0.9903, 0.4446], ["Ca", 0.4181, 0.8927, 0.4792], ["Ca", 0.6425, 0.6564, 0.4688], ["O", 0.2385, 0.6744, 0.8842], ["O", 0.9549, 0.8546, 0.5217], ["O", 0.4378, 0.8785, 0.6436], ["O", 0.0399, 0.9189, 0.8934], ["Ca", 0.1702, 0.6262, 0.7079], ["Hf", 0.5518, 0.4114, 0.6957], ["O", 0.2469, 0.5249, 0.9597], ["O", 0.7949, 0.9601, 0.8532], ["Ca", 0.5663, 0.2137, 0.7739], ["O", 0.3789, 0.0256, 0.5301], ["O", 0.5984, 0.8343, 0.4911], ["Ca", 0.7204, 0.5483, 0.6361], ["Ca", 0.4426, 0.4492, 0.938], ["O", 0.0539, 0.493, 0.8849], ["Hf", 0.9235, 0.5317, 0.5058], ["O", 0.1191, 0.0851, 0.9759], ["Hf", 0.231, 0.4877, 0.8641], ["O", 0.7211, 0.1313, 0.7399], ["O", 0.44, 0.2642, 0.6855], ["Ca", 0.5146, 0.2591, 0.4476], ["O", 0.7093, 0.0228, 0.9628], ["O", 0.6365, 0.9727, 0.5659], ["Ca", 0.0393, 0.4736, 0.9475], ["O", 0.5192, 0.0429, 0.4387], ["O", 0.2072, 0.9791, 0.6253], ["O", 0.4336, 0.1883, 0.5973], ["O", 0.6198, 0.648, 0.4042], ["Ca", 0.853, 0.5177, 0.7129], ["O", 0.2133, 0.4341, 0.7278], ["Ca", 0.7109, 0.9447, 0.7581], ["Ca", 0.8936, 0.5514, 0.8367], ["O", 0.1913, 0.3072, 0.9682], ["Ca", 0.1801, 0.0479, 0.9074], ["O", 0.1705, 0.9377, 0.4943], ["Ca", 0.5291, 0.949, 0.9359], ["Ca", 0.2546, 0.1285, 0.4883], ["O", 0.3672, 0.2184, 0.7971], ["Hf", 0.4838, 0.9591, 0.8449], ["O", 0.1183, 0.1798, 0.7669], ["O", 0.9933, 0.5613, 0.452], ["O", 0.7878, 0.4372, 0.8816], ["O", 0.8247, 0.0628, 0.5125], ["Ca", 0.7466, 0.2507, 0.5087], ["O", 0.3926, 0.3879, 0.9974], ["O", 0.5528, 0.275, 0.9548], ["O", 0.3426, 0.7278, 0.7017], ["O", 0.9371, 0.3336, 0.7171], ["O", 0.1513, 0.7488, 0.7626], ["O", 0.8662, 0.1874, 0.8205], ["Ca", 0.6256, 0.9148, 0.6254], ["O", 0.9062, 0.3711, 0.5253], ["Hf", 0.7216, 0.1273, 0.8501], ["O", 0.3827, 0.5406, 0.8319], ["O", 0.4921, 0.4837, 0.6477], ["O", 0.6516, 0.5682, 0.7054], ["O", 0.9856, 0.7367, 0.8296], ["Ca", 0.0276, 0.7211, 0.8939], ["O", 0.9543, 0.7022, 0.7136], ["O", 0.572, 0.8098, 0.7394], ["O", 0.5567, 0.8417, 0.8806], ["O", 0.7748, 0.7999, 0.4365], ["Ca", 0.0744, 0.5948, 0.6012], ["O", 0.9209, 0.5452, 0.6444], ["O", 0.1055, 0.1539, 0.8579], ["O", 0.8747, 0.8743, 0.9817], ["O", 0.0483, 0.6034, 0.5356], ["Ca", 0.3261, 0.3574, 0.6292], ["O", 0.6089, 0.2673, 0.8346], ["Hf", 0.2139, 0.1398, 0.8139], ["O", 0.0469, 0.6938, 0.96], ["O", 0.712, 0.7428, 0.6413], ["Ca", 0.9586, 0.2807, 0.8752], ["O", 0.8129, 0.16, 0.8977], ["Ca", 0.3413, 0.4233, 0.7814], ["Ca", 0.0432, 0.2964, 0.5658], ["Ca", 0.2539, 0.2372, 0.7171], ["Ca", 0.9805, 0.9755, 0.8326], ["Hf", 0.0542, 0.0709, 0.6445], ["Ca", 0.3687, 0.0917, 0.6502], ["Ca", 0.4426, 0.2245, 0.8689], ["O", 0.1919, 0.21, 0.658], ["Hf", 0.7324, 0.5511, 0.9182], ["Ca", 0.8614, 0.9702, 0.9164], ["O", 0.6765, 0.221, 0.568], ["O", 0.3876, 0.8721, 0.4121], ["Ca", 0.2124, 0.9762, 0.5597], ["Hf", 0.9785, 0.7313, 0.7695], ["O", 0.1742, 0.4003, 0.819], ["O", 0.1466, 0.7257, 0.6483], ["O", 0.5693, 0.0757, 0.8844], ["O", 0.3379, 0.0469, 0.8637], ["Ca", 0.9069, 0.171, 0.7579], ["O", 0.1499, 0.4179, 0.6067], ["O", 0.7167, 0.2061, 0.4413], ["Ca", 0.7144, 0.9892, 0.4566], ["O", 0.5265, 0.4191, 0.7549], ["Hf", 0.9925, 0.0075, 0.5009], ["O", 0.7989, 0.4586, 0.9656], ["O", 0.9878, 0.0663, 0.6961], ["O", 0.3332, 0.3767, 0.8915], ["O", 0.8716, 0.3809, 0.4208], ["O", 0.7002, 0.3558, 0.6716], ["O", 0.2923, 0.943, 0.9581], ["O", 0.0945, 0.1278, 0.5336], ["Hf", 0.5276, 0.1126, 0.5524], ["O", 0.7005, 0.6167, 0.8171], ["O", 0.2486, 0.721, 0.4476], ["O", 0.1326, 0.1264, 0.4208], ["O", 0.407, 0.8203, 0.8172], ["Ca", 0.256, 0.727, 0.9522], ["Ca", 0.8117, 0.0826, 0.5874], ["Ca", 0.7515, 0.8332, 0.5318], ["O", 0.9386, 0.552, 0.7745], ["Ca", 0.6039, 0.2586, 0.6238], ["O", 0.8213, 0.6877, 0.9], ["O", 0.6898, 0.0918, 0.6408], ["O", 0.269, 0.9699, 0.7042], ["Ca", 0.6014, 0.4608, 0.8408], ["O", 0.5349, 0.4677, 0.4449], ["O", 0.9456, 0.9512, 0.6212], ["O", 0.9663, 0.2761, 0.9497]]}, "definitions": "The barrier for holes is the channel's valence edge less the insulator's, and that for electrons is the insulator's conduction edge less the channel's. By our own rule, the glass's valence edge passes over one filled level for every 20 anions, which in oxides usually puts it 0.2 to 0.7 eV under the highest, and with nitrogen can put it further. Its conduction edge passes over up to as many empty levels that are spread over fewer than ten atoms.", "run_times": ["r²SCAN and HSE06 on the channel's crystal in our DFT code (8 atoms): 227 s on 16 vCPUs (AMD EPYC).", "melt, quench and vibrations of the glass with PET-MAD, 6 runs (110 atoms): 959 to 2,317 s each on 4 vCPUs (AMD EPYC, Intel Xeon).", "r²SCAN relaxation of the glass in our DFT code, 6 runs (110 atoms): 158 to 1,323 s each on 16 vCPUs (AMD EPYC, Intel Xeon).", "levels of the glass in our DFT code, once with HSE06 and twice with dielectric-dependent PBE0, 6 runs (110 atoms): 441 to 880 s each on 16 vCPUs (AMD EPYC, Intel Xeon).", "melt and quench of the insulator on the channel with PET-MAD, 10 runs (236 atoms): 836 to 1,448 s each on 16 vCPUs (AMD EPYC, Intel Xeon).", "r²SCAN relaxation of the stack in our DFT code, 10 runs (236 atoms): 307 to 1,165 s each on 16 vCPUs (AMD EPYC, Intel Xeon)."]}